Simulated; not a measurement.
{"formula": "Sc2(SeO3)3", "space_group": "P6_3/m", "property": "phonon spectrum", "method": {"name": "harmonic phonons by finite displacements in r²SCAN", "program": "The DFT code for the forces and phonopy 4.13 for the interpolation, with our own scripts for the force constants and sums", "known_error": "In our tests of r²SCAN on insulators without moments, the highest optical frequency at Γ, without any longitudinal shift, was typically 1.3% from the measured one (91 crystals) and the entropy at 298 K 1.2% (62), with nine in ten within about 6 and 4%, but one soft polar mode was 30% too low."}, "notes": ["The force constants are from frozen waves at 4 distinct wavevectors, on a superlattice that is at least 15 Å across. One further wave was calculated apart, and the interpolation doesn't use it.", "The LO–TO splitting is from Born charges and ε∞ found by perturbation theory with r²SCAN.", "The sums over the modes are given whether or not the crystal survives to each temperature, and leave out anharmonicity and thermal expansion.", "An instability between the calculated wavevectors could be missed, as could a weak one to a uniform strain.", "The Debye temperature is that of a Debye spectrum with the same mean frequency, and can lie far from the usual one, which rests on the sound waves.", "Wavevectors q are in the reciprocal axes of the conventional cell.", "The remaining notes are on the crystal's structure and ground state.", "The gap in r²SCAN is typically 20 to 30% too narrow, by our tests."], "caution": "Some of these results are doubtful; see the notes after them.", "values": {"has_imaginary_modes": false, "highest_frequency_cm-1": 946, "optical_frequencies_at_gamma_cm-1": [63, 65, 65, 85, 85, 93, 93, 100, 104, 104, 118, 121, 121, 139, 151, 151, 168, 168, 171, 180, 191, 200, 200, 200, 203, 204, 204, 208, 210, 210, 218, 218, 232, 306, 315, 315, 324, 324, 324, 326, 326, 328, 328, 328, 354, 359, 359, 364, 365, 365, 384, 412, 412, 415, 417, 417, 428, 428, 440, 440, 444, 444, 452, 662, 662, 673, 673, 708, 747, 747, 754, 754, 796, 828, 861, 881, 881, 884, 884, 914, 946], "frequencies_at_zone_boundary_cm-1": {"M": [24, 35, 46, 54, 62, 65, 69, 87, 88, 91, 98, 101, 105, 114, 114, 121, 143, 146, 156, 159, 162, 172, 174, 180, 182, 194, 201, 204, 208, 214, 214, 218, 219, 220, 235, 243, 308, 309, 316, 318, 323, 323, 326, 333, 334, 334, 337, 340, 355, 358, 363, 378, 383, 389, 411, 411, 412, 428, 431, 434, 435, 438, 440, 446, 449, 460, 660, 665, 682, 687, 744, 746, 755, 758, 767, 782, 838, 848, 883, 885, 895, 912, 929, 933], "A": [46, 46, 46, 46, 79, 79, 79, 79, 104, 104, 104, 104, 104, 104, 110, 110, 126, 126, 156, 156, 170, 170, 170, 170, 204, 204, 204, 204, 217, 217, 217, 217, 219, 219, 251, 251, 310, 310, 316, 316, 316, 316, 336, 336, 336, 336, 350, 350, 356, 356, 356, 356, 369, 369, 411, 411, 411, 411, 433, 433, 433, 433, 439, 439, 482, 482, 667, 667, 667, 667, 747, 747, 751, 751, 751, 751, 882, 882, 882, 882, 894, 894, 945, 945], "L": [48, 48, 57, 57, 73, 73, 82, 82, 93, 93, 95, 95, 114, 114, 116, 116, 128, 128, 162, 162, 165, 165, 177, 177, 193, 193, 200, 200, 206, 206, 215, 215, 234, 234, 243, 243, 304, 304, 317, 317, 321, 321, 334, 334, 336, 336, 338, 338, 362, 362, 365, 365, 371, 371, 412, 412, 419, 419, 424, 424, 434, 434, 440, 440, 481, 481, 667, 667, 687, 687, 719, 719, 752, 752, 757, 757, 876, 876, 893, 893, 906, 906, 920, 920]}, "dispersion_cm-1": {"(ζ, 0, 0)": {"ζ = 0": [0, 0, 0, 63, 65, 65, 85, 85, 93, 93, 100, 104, 104, 118, 121, 121, 139, 151, 151, 168, 170, 171, 180, 191, 200, 200, 200, 203, 204, 204, 208, 210, 210, 218, 232, 235, 306, 315, 324, 324, 324, 326, 326, 328, 328, 328, 334, 354, 359, 364, 365, 365, 371, 384, 412, 412, 415, 417, 428, 428, 440, 440, 444, 444, 452, 460, 662, 662, 673, 708, 747, 747, 753, 754, 754, 796, 828, 861, 881, 884, 884, 914, 924, 946], "ζ = 1/4*": [9, 23, 25, 57, 64, 66, 84, 84, 89, 90, 101, 103, 104, 117, 118, 121, 141, 147, 152, 163, 167, 173, 177, 184, 188, 194, 198, 203, 207, 212, 213, 214, 219, 226, 227, 238, 306, 315, 316, 320, 324, 324, 326, 330, 332, 334, 335, 347, 357, 361, 362, 374, 376, 388, 411, 412, 413, 421, 428, 431, 439, 441, 443, 444, 450, 460, 661, 663, 676, 699, 745, 746, 754, 756, 759, 790, 832, 856, 882, 884, 889, 912, 926, 941], "ζ = 1/2": [24, 35, 46, 54, 62, 65, 69, 87, 88, 91, 98, 101, 105, 114, 114, 121, 143, 146, 156, 159, 162, 172, 174, 180, 182, 194, 201, 204, 208, 214, 214, 218, 219, 220, 235, 243, 308, 309, 316, 318, 323, 323, 326, 333, 334, 334, 337, 340, 355, 358, 363, 378, 383, 389, 411, 411, 412, 428, 431, 434, 435, 438, 440, 446, 449, 460, 660, 665, 682, 687, 744, 746, 755, 758, 767, 782, 838, 848, 883, 885, 895, 912, 929, 933]}, "(ζ, ζ, 0)": {"ζ = 0": [0, 0, 0, 63, 65, 65, 85, 85, 93, 93, 100, 104, 104, 118, 121, 121, 139, 151, 151, 168, 170, 171, 180, 191, 200, 200, 200, 203, 204, 204, 208, 210, 210, 218, 232, 235, 306, 315, 324, 324, 324, 326, 326, 328, 328, 328, 334, 354, 359, 364, 365, 365, 371, 384, 412, 412, 415, 417, 428, 428, 440, 440, 444, 444, 452, 460, 662, 662, 673, 708, 747, 747, 753, 754, 754, 796, 828, 861, 881, 884, 884, 914, 924, 946], "ζ = 1/3": [17, 48, 48, 53, 57, 57, 79, 79, 85, 91, 101, 107, 107, 108, 108, 123, 147, 149, 149, 162, 169, 169, 171, 171, 187, 187, 205, 206, 206, 206, 216, 220, 220, 221, 240, 240, 310, 310, 311, 312, 323, 330, 330, 331, 331, 339, 339, 339, 350, 358, 358, 384, 387, 387, 411, 411, 412, 428, 432, 436, 436, 438, 438, 450, 450, 456, 658, 675, 675, 684, 743, 750, 750, 760, 775, 775, 843, 843, 885, 885, 895, 912, 929, 929], "ζ = 1/2": [24, 35, 46, 54, 62, 65, 69, 87, 88, 91, 98, 101, 105, 114, 114, 121, 143, 146, 156, 159, 162, 172, 174, 180, 182, 194, 201, 204, 208, 214, 214, 218, 219, 220, 235, 243, 308, 309, 316, 318, 323, 323, 326, 333, 334, 334, 337, 340, 355, 358, 363, 378, 383, 389, 411, 411, 412, 428, 431, 434, 435, 438, 440, 446, 449, 460, 660, 665, 682, 687, 744, 746, 755, 758, 767, 782, 838, 848, 883, 885, 895, 912, 929, 933]}, "(0, 0, ζ)": {"ζ = 0": [0, 0, 0, 63, 65, 65, 85, 85, 93, 93, 100, 104, 104, 118, 121, 121, 139, 151, 151, 168, 168, 171, 187, 191, 200, 200, 200, 203, 204, 204, 208, 210, 210, 218, 218, 248, 315, 315, 320, 324, 324, 324, 326, 326, 328, 328, 328, 354, 359, 359, 364, 365, 365, 384, 412, 412, 417, 417, 428, 428, 440, 440, 444, 444, 452, 509, 662, 662, 673, 673, 708, 747, 747, 754, 754, 796, 861, 881, 881, 884, 884, 914, 945, 946], "ζ = 1/4*": [23, 23, 54, 60, 60, 83, 83, 85, 87, 87, 103, 103, 103, 111, 111, 115, 143, 148, 161, 161, 163, 170, 170, 173, 201, 201, 205, 205, 207, 213, 213, 219, 219, 221, 230, 251, 311, 315, 315, 320, 321, 321, 330, 330, 334, 334, 338, 356, 357, 357, 362, 362, 363, 379, 411, 411, 414, 414, 430, 430, 437, 437, 439, 443, 464, 501, 663, 663, 671, 671, 720, 748, 748, 753, 753, 779, 874, 881, 881, 883, 883, 909, 945, 946], "ζ = 1/2": [46, 46, 46, 46, 79, 79, 79, 79, 104, 104, 104, 104, 104, 104, 110, 110, 126, 126, 156, 156, 170, 170, 170, 170, 204, 204, 204, 204, 217, 217, 217, 217, 219, 219, 251, 251, 310, 310, 316, 316, 316, 316, 336, 336, 336, 336, 350, 350, 356, 356, 356, 356, 369, 369, 411, 411, 411, 411, 433, 433, 433, 433, 439, 439, 482, 482, 667, 667, 667, 667, 747, 747, 751, 751, 751, 751, 882, 882, 882, 882, 894, 894, 945, 945]}}, "density_of_states": {"bin_width_cm-1": 50, "percent_of_modes": [3, 10, 8, 10, 11, 0, 14, 7, 12, 2, 0, 0, 0, 5, 3, 4, 0, 5, 4]}, "mean_frequency_cm-1": 367, "mean_frequency_by_element_cm-1": {"Sc": 281, "Se": 265, "O": 420}, "debye_temperature_of_the_mean_frequency_K": 704, "widest_gap_cm-1": 151, "branch_groups": [{"branches": 36, "range_cm-1": [0, 253], "kinetic_energy_percent": {"O": 56, "Se": 32, "Sc": 12}}, {"branches": 18, "range_cm-1": [304, 389], "kinetic_energy_percent": {"O": 49, "Sc": 37, "Se": 15}}, {"branches": 12, "range_cm-1": [411, 509], "kinetic_energy_percent": {"O": 78, "Se": 13}}, {"branches": 10, "range_cm-1": [660, 796], "kinetic_energy_percent": {"O": 84, "Se": 16}}, {"branches": 8, "range_cm-1": [828, 946], "kinetic_energy_percent": {"O": 90}}], "zero_point_energy_meV_per_atom": 68.3, "vibrational_free_energy_meV_per_atom": {"50 K": 68, "100 K": 66, "200 K": 54, "298 K": 36, "600 K": -57, "1000 K": -235}, "vibrational_entropy_J_per_K_mol_atoms": {"50 K": 2.3, "100 K": 6.6, "200 K": 14.9, "298 K": 21.7, "600 K": 36.4, "1000 K": 48.5}, "isochoric_heat_capacity_J_per_K_mol_atoms": {"50 K": 3.9, "100 K": 8.7, "200 K": 15.3, "298 K": 18.8, "600 K": 22.9, "1000 K": 24.1}, "isochoric_specific_heat_at_298_K_J_per_g_K": 0.559, "mean_on_site_force_constant_N_per_m": {"Sc": 255, "Se": 573, "O": 235}, "rms_displacement_along_one_axis_at_298_K_Å": null, "rms_displacement_along_one_axis_at_0_K_Å": null, "rms_displacement_by_axis_at_298_K_Å": null}, "structure": {"cell": {"a": 8.187, "c": 7.671}, "sites": [["Sc", "4f", "1/3", "2/3", 0.0449], ["Se", "6h", 0.3018, 0.0319, 0.25], ["O", "6h", 0.1275, 0.509, 0.25], ["O", "12i", 0.1678, 0.7489, 0.5783]], "relaxed_in": "r²SCAN", "starting_structure": "a measured one from the Crystallography Open Database"}, "ground_state": {"method": "r²SCAN", "program": "dft", "energy_above_hull_meV_per_atom": 0, "magnetic_order": "none"}, "notes_on_the_results": {"notes": ["No mode is imaginary at the wavevectors that were calculated. Between them the interpolation dips to 20i cm⁻¹ in a few modes, which is probably its own error. Calculated directly at K, where it gave 20i, the lowest mode is 17 cm⁻¹. At its other dips, calculated directly, the lowest mode is 16 cm⁻¹ at q = (1/6, 1/6, 0).", "The optical frequencies at Γ are without the shift of the longitudinal modes, which takes none above the highest.", "The zone's boundary is listed only where a wave doubles the cell. The softest mode there has 48% of its kinetic energy on Se, 31% on O and 21% on Sc, and moves the atoms mostly perpendicular to c.", "The displacements are unsettled and may be far off, and the sums at 50 to 200 K are less sure than the rest, since they rest on the longest waves, which the interpolation makes too soft.", "The dispersion's lines are in the reciprocal axes of the conventional cell, and run from Γ up to the wave that doubles the primitive cell. A point with * is interpolated, which is least sure for the lowest branches, and can make a real mode imaginary. At ζ = 0 the longitudinal modes have their shift for that direction. Here the interpolation may well make the lowest modes too soft."]}, "run_times": {"this_property": ["r²SCAN single point, 3 runs (28 atoms): from 17 s to 50 s (both of those: 36 k-points) on 4 vCPUs (AMD EPYC), summing to 1.8 min.", "r²SCAN single point, 110 runs: from 16 s (28 atoms, 48 k-points) to 3.6 min (168 atoms, 6 k-points) on 16 vCPUs, summing to 95 min.", "r²SCAN DFPT permittivity and Born charges with their ground state (28 atoms, 3×3×3 k-mesh, further k-points of its own for the field's response): 21 s on 16 vCPUs (AMD EPYC).", "phonopy, phonon spectrum and thermal properties from given force constants (28 atoms): 6 s on 4 vCPUs (AMD EPYC).", "phonopy, phonon density of states from given force constants (28 atoms): 3 s on 4 vCPUs (AMD EPYC).", "phonopy, phonon dispersion from given force constants (28 atoms): 2 s on 4 vCPUs (AMD EPYC).", "Together these used 26 vCPU-hours."]}}